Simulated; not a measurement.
{"formula": "V3CrNi12", "space_group": "P4/mmm", "property": "magnetocrystalline anisotropy and orbital moments", "method": {"name": "r²SCAN with spin–orbit coupling, in the projected form, by second variation, summed by tetrahedra", "program": "dft", "known_error": "On 20 ferromagnetic metals in our tests, given their measured structures and orders, it had the measured easy direction for 16 and the anisotropy constant within a factor of two for 10, but another order can reverse its sign. r²SCAN has no unique form for spins that can tilt. On 60 random magnets with small cells, in the DFT code but with smearing, older PAW data and coarser k-meshes, the spin–orbit part in its multicollinear form, which we trust less, differed from the projected form's by a median of 21%, and had the other sign for 6. In the projected form, second variation came within 10% of self-consistent runs for 56 of the 58 of those that had both."}, "notes": ["These values belong to the calculated collinear order, which may well not be the real one, and another order would have others.", "The anisotropy is for 0 K, and includes the dipolar energy. We haven't tested the orbital moments against measurements.", "An element's sites are numbered as they come in the structure.", "The remaining notes are on the crystal's structure and ground state.", "r²SCAN puts the magnetic metals Cr, Fe and Co too low in energy beside many of their compounds, so one that has been made can seem unstable, most of all where that element is among its competing phases.", "r²SCAN can give a metal moments that are too large, or that the real one lacks, and can choose the wrong order."], "caution": "Some of these results are doubtful; see the notes after them.", "values": {"anisotropy_constant_MJ_per_m3": 0.015, "anisotropy_energy_meV_per_magnetic_atom": 0.0041, "easy_axis": "c", "direction_is_clear_of_the_k_point_error": false, "spin_magnetisation_T": 0.36, "orbital_moments_μB": {"spins along c": {"V1": -0.016, "V2": -0.011, "Cr": 0.004, "Ni1": 0.009, "Ni2": -0.01, "Ni4": 0.007}, "spins along a": {"V1": -0.012, "V2": -0.011, "Cr": 0.002, "Ni1": 0.008, "Ni2": -0.008, "Ni4": 0.006}}}, "structure": {"cell": {"a": 3.532, "c": 14.096}, "sites": [["V", "1a", 0, 0, 0], ["V", "2g", 0, 0, 0.2532], ["Cr", "1b", 0, 0, 0.5], ["Ni", "1c", 0.5, 0.5, 0], ["Ni", "1d", 0.5, 0.5, 0.5], ["Ni", "2h", 0.5, 0.5, 0.2471], ["Ni", "4i", 0, 0.5, 0.1247], ["Ni", "4i", 0, 0.5, 0.3706]], "relaxed_in": "r²SCAN", "starting_structure": "a calculated one from the Alexandria database"}, "ground_state": {"method": "r²SCAN", "program": "dft", "energy_above_hull_meV_per_atom": 40, "magnetic_order": "ferromagnetic", "kind_of_order_is_decided_in_this_method": false}, "notes_on_the_results": {"notes": ["Spin–orbit coupling is added to the collinear state by second variation. In r²SCAN the spin moments within atomic spheres are V1 0.89, V2 0.61, Cr 2.96, Ni1 −0.05, Ni2 0.04, Ni4 −0.03 μB. The magnetic atoms are taken to be those of V1, V2 and Cr.", "The easy axis comes out as c. Spins at right angles to it, along a, cost 0.0041 meV per magnetic atom more, so K = 0.0149 MJ/m³, to within about 0.0178 from the k-points and how they are summed. K is too near its error, so which direction is easier isn't settled.", "In meV per magnetic atom, the energy along a less that along c is made of +0.0047 from spin–orbit coupling in second variation with smearing, +0.0098 from removing the smearing and −0.0103 from the dipolar fields between the atoms (without a sample's shape). Half the change in each element's spin–orbit energy is V +0.0031, Cr −0.0031, Ni +0.0041. That splits what two elements cause together equally between them, and would add up to the first part if second order were exact. The shares leave out what removing the smearing adds, so they are at best a rough guide to which element causes the anisotropy.", "Orbital moments are means over a site's atoms, projected on orthogonalised (Löwdin) atomic orbitals, in second variation, and positive where parallel to the atom's spin.", "The anisotropy field 2|K|/M would be 0.104 T and the hardness 0.38, but no field, magnetic hardness or energy product is given as a value, since K's sign isn't settled.", "The dipolar part is summed over the spin density of the run without spin–orbit coupling. It leaves out each atom's field on itself, taking an atom to be all the points that lie nearest to it. With touching spheres as the atoms, it would be −0.0102 meV per magnetic atom, in place of −0.0103.", "In its projected form, r²SCAN sees the spin density only along the direction that is being tested, so a tilt of the spins away from that direction has no exchange field.", "The finest k-mesh has 2,904 points. The directions' energies are summed on it by tetrahedra, which have no smearing but converge more slowly with the k-mesh. The density, the spin and orbital moments and the elements' shares have a Gaussian smearing of 0.1 eV. The PAW data and the cutoff, of 528 eV, are the defaults of the DFT code.", "The remaining notes are on the crystal's structure and ground state.", "The magnetic order is undecided, since the lowest states are too close to rank with confidence."]}, "run_times": {"this_property": ["r²SCAN single point (16 atoms, 363 k-points, spin-polarised): 30 s on 8 vCPUs (Intel Xeon).", "NumPy and SciPy, dipolar sum over the spin density: 6 s on 8 vCPUs (Intel Xeon).", "r²SCAN single point with force-theorem magnetic anisotropy, continued from the converged state (16 atoms, 363 k-points, 2,904-point k-mesh for the non-self-consistent bands, spin-polarised): 5.1 min on 8 vCPUs (Intel Xeon).", "Together these used 46 vCPU-minutes."]}}